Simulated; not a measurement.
{"formula": "CsSmGeSe4", "space_group": "P2_12_12_1", "property": "electric field gradients and quadrupole couplings", "method": {"name": "r²SCAN+rVV10", "program": "our DFT code", "known_error": "In our tests on 74 crystals, 83 quadrupole couplings of various elements lay typically 10% from the measured ones, and within 25% four times in five, though small ones can be far off."}, "notes": ["The gradients are for atoms at rest. Vzz is the tensor's principal value of largest size. A coupling is the size of eQVzz/h, for the isotope's tabulated quadrupole moment Q (Stone, IAEA, INDC(NDS)-0833, 2021). A site's number counts its element's sites in the structure's order.", "Any hyperfine field from the 4f moments of Sm is left out.", "The remaining notes are on the crystal's structure and ground state.", "Sm is calculated as trivalent, with its 4f electrons held in the core, so their moment and levels are left out. Its PAW file is pslibrary's, regenerated with an added f projector that was set by agreement with VASP.", "Sm's empty 4f level may really lie below the conduction band, and narrow the gap.", "The gap in r²SCAN+rVV10 is usually too narrow, unless a real 4f level lies inside it."], "caution": "Some of these results are doubtful; see the notes after them.", "structure": {"cell": {"a": 6.713, "b": 7.075, "c": 18.255}, "sites": [["Cs", "4a", -0.0012, 0.0085, 0.0304], ["Sm", "4a", 0.2066, 0.5165, 0.7265], ["Ge", "4a", 0.2113, 0.0186, 0.336], ["Se", "4a", 0.0541, 0.7385, 0.8568], ["Se", "4a", 0.0636, 0.5154, 0.0867], ["Se", "4a", 0.0953, 0.2574, 0.8498], ["Se", "4a", 0.1037, 0.0812, 0.2161]], "relaxed_in": "r²SCAN+rVV10", "starting_structure": "a measured one from the Crystallography Open Database"}, "values": {"sites": {"Cs": {"Vzz_1e21_V_per_m2": 6.12, "asymmetry": 0.27, "Vzz_axis": "along a", "isotope": "133Cs", "quadrupole_coupling_size_MHz": 0.507, "highest_NQR_line_MHz": 0.108}, "Sm": {"Vzz_1e21_V_per_m2": null}, "Ge": {"Vzz_1e21_V_per_m2": -2.21, "asymmetry": 0.83, "isotope": "73Ge", "quadrupole_coupling_size_MHz": 10.5, "highest_NQR_line_MHz": 1.65}, "Se1": {"Vzz_1e21_V_per_m2": 29.3, "asymmetry": 0.13}, "Se2": {"Vzz_1e21_V_per_m2": 34.6, "asymmetry": 0.27}, "Se3": {"Vzz_1e21_V_per_m2": 30.9, "asymmetry": 0.07}, "Se4": {"Vzz_1e21_V_per_m2": 29.2, "asymmetry": 0.24}}}, "ground_state": {"method": "r²SCAN+rVV10", "program": "our DFT code", "energy_above_hull_meV_per_atom": 0, "magnetic_order_without_4f_moments": "none"}, "notes_on_the_results": {"notes": ["In 10²¹ V/m², Vzz comes out as −6.73 (asymmetry 0.37) at Sm. That isn't given as a value, since the 4f electrons are frozen as a round shell, which leaves out their own gradient.", "Where the asymmetry is near 1, Vzz's sign and axis say little."]}, "run_times": {"this_property": ["Our DFT code, r²SCAN+rVV10 single point with electric field gradients (28 atoms, 50 k-points): 47 s on 16 vCPUs (AMD EPYC)."]}}